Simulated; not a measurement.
{"formula": "TiIrP", "space_group": "P2_1/m", "property": "electric field gradients and quadrupole couplings", "method": {"name": "r²SCAN", "program": "dft", "known_error": "These runs use's own PAW data, which differ from the ground state's."}, "notes": ["The gradients are for atoms at rest. Vzz is the tensor's principal value of largest size. A coupling is the size of eQVzz/h, for the isotope's tabulated quadrupole moment Q (Stone, IAEA, INDC(NDS)-0833, 2021). A site's number counts its element's sites in the structure's order.", "Spin–orbit coupling is left out, which can move the gradients at and beside Ir. In our tests it moved some heavy elements' by next to nothing, and Bi's in Bi₂Se₃ by over half."], "caution": "Some of these results are doubtful; see the notes after them.", "values": {"sites": {"Ti1": {"Vzz_1e21_V_per_m2": -2.73, "asymmetry": 0.05, "isotope": "49Ti", "quadrupole_coupling_size_MHz": 16.3, "highest_NQR_line_MHz": 3.49}, "Ti2": {"Vzz_1e21_V_per_m2": -1.5, "asymmetry": 0.13, "isotope": "49Ti", "quadrupole_coupling_size_MHz": 8.96, "highest_NQR_line_MHz": 1.92}, "Ti3": {"Vzz_1e21_V_per_m2": -3.06, "asymmetry": 0.61, "isotope": "49Ti", "quadrupole_coupling_size_MHz": 18.3, "highest_NQR_line_MHz": 3.76}, "Ir1": {"Vzz_1e21_V_per_m2": -6.47, "asymmetry": 0.84, "Vzz_axis": "along c", "isotope": "191Ir", "quadrupole_coupling_size_MHz": 128, "highest_NQR_line_MHz": 71.0}, "Ir2": {"Vzz_1e21_V_per_m2": 5.5, "asymmetry": 0.41, "Vzz_axis": "along a (towards a neighbouring P)", "isotope": "191Ir", "quadrupole_coupling_size_MHz": 109, "highest_NQR_line_MHz": 55.8}, "Ir3": {"Vzz_1e21_V_per_m2": -4.87, "asymmetry": 0.99, "isotope": "191Ir", "quadrupole_coupling_size_MHz": 96.2, "highest_NQR_line_MHz": 55.4}, "P1": {"Vzz_1e21_V_per_m2": -2.33, "asymmetry": 0.15}, "P2": {"Vzz_1e21_V_per_m2": 0.7, "asymmetry": 0.54}, "P3": {"Vzz_1e21_V_per_m2": 2.01, "asymmetry": 0.2}}}, "structure": {"cell": {"a": 6.269, "b": 3.729, "c": 10.712, "beta": 90.47}, "sites": [["Ti", "2e", 0.0244, 0.25, 0.2128], ["Ti", "2e", 0.5318, 0.25, 0.1159], ["Ti", "2e", 0.6498, 0.25, 0.4217], ["Ir", "2e", 0.0253, 0.25, 0.5932], ["Ir", "2e", 0.1493, 0.25, 0.9587], ["Ir", "2e", 0.6331, 0.25, 0.7083], ["P", "2e", 0.2487, 0.25, 0.4178], ["P", "2e", 0.2701, 0.25, 0.7528], ["P", "2e", 0.7538, 0.25, 0.916]], "relaxed_in": "r²SCAN", "starting_structure": "a calculated one from the Alexandria database"}, "ground_state": {"method": "r²SCAN", "program": "dft", "energy_above_hull_meV_per_atom": 23, "magnetic_order": "none"}, "notes_on_the_results": {"notes": ["By Löwdin's projections in the DFT code, Ir1's d orbitals hold 8.11 electrons, and dxy + dx²−y² − (dxz + dyz)/2 − dz² is +0.02, with z along the axis of Vzz; Ir2's d orbitals hold 8.12 electrons, and dxy + dx²−y² − (dxz + dyz)/2 − dz² is −0.03, with z along the axis of Vzz; Ir3's d orbitals hold 8.12 electrons, and dxy + dx²−y² − (dxz + dyz)/2 − dz² is +0.01, with z along the axis of Vzz. These counts move charge from anions to cations, so they compare only between sites with like neighbours, and to about 0.03 electron. A positive imbalance makes Vzz more positive, but uneven p orbitals, which aren't counted, often outweigh it.", "The gradient at Ir1, Ir2 and Ir3 is less sure than the known error says.", "At Ti1, Ti2, Ti3, P1, P2 and P3, a coarser mesh of k-points may change the gradient by up to a quarter, or by 0.04 × 10²¹ V/m² where it is small.", "Where the asymmetry is near 1, Vzz's sign and axis say little.", "The remaining notes are on the crystal's structure and ground state.", "The crystal lies 23 meV per atom above another structure of this formula, one built by analogy with a form of TiCoP, in space group Pnma."]}, "run_times": {"this_property": ["r²SCAN single point with electric field gradients (18 atoms, 720 k-points): 74 s on 16 vCPUs (Intel Xeon).", "r²SCAN single point with electric field gradients on a coarser k-mesh as a check (18 atoms, 336 k-points): 2.1 min on 4 vCPUs (Intel Xeon).", "r²SCAN single point (18 atoms, 336 k-points): 14 s on 16 vCPUs (AMD EPYC).", "Together these used 32 vCPU-minutes."]}}